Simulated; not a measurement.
{"formula": "Pr7Pt3", "space_group": "P6_3mc", "property": "electric field gradients and quadrupole couplings", "method": {"name": "r²SCAN", "program": "our DFT code", "known_error": "These runs use's own PAW data, which differ from the ground state's."}, "notes": ["The gradients are for atoms at rest. Vzz is the tensor's principal value of largest size. A site's number counts its element's sites in the structure's order.", "Spin–orbit coupling is left out, which can move the gradients at and beside Pt. In our tests it moved some heavy elements' by next to nothing, and Bi's in Bi₂Se₃ by over half.", "We haven't compared a gradient at Pt with measurement, so the known error doesn't cover it.", "In our tests on five metals of lanthanides with 4f in the core, each relaxed in both codes, our DFT code's and VASP's gradients at atoms other than the lanthanide and Pt differed by up to a quarter, and small ones and their asymmetries by more.", "The remaining notes are on the crystal's structure and ground state.", "Pr is calculated as trivalent, with its 4f electrons held in the core, so their moment and levels are left out. Its PAW file is pslibrary's, regenerated with an added f projector that was set by agreement with VASP.", "The ground state's values with spin–orbit coupling are our DFT code's without it, plus the changes that VASP finds in r²SCAN, since our DFT code can't add it with our PAW files that hold 4f electrons in the core."], "caution": "Some of these results are doubtful; see the notes after them.", "values": {"sites": {"Pr1": {"Vzz_1e21_V_per_m2": null}, "Pr2": {"Vzz_1e21_V_per_m2": null}, "Pr3": {"Vzz_1e21_V_per_m2": null}, "Pt": {"Vzz_1e21_V_per_m2": 25.3, "asymmetry": 0.63, "Vzz_axis": "at 51° to its shortest bond (to Pr)"}}}, "structure": {"cell": {"a": 10.256, "c": 6.533}, "sites": [["Pr", "2b", "1/3", "2/3", 0], ["Pr", "6c", 0.1267, 0.8733, 0.2127], ["Pr", "6c", 0.4631, 0.5369, 0.5186], ["Pt", "6c", 0.1891, 0.8109, 0.7674]], "relaxed_in": "r²SCAN", "starting_structure": "a calculated one from the Materials Project"}, "ground_state": {"method": "r²SCAN", "program": "our DFT code", "energy_above_hull_meV_per_atom": 0, "magnetic_order_without_4f_moments": "none"}, "notes_on_the_results": {"notes": ["In 10²¹ V/m², Vzz comes out as −7.11 (asymmetry 0.00) at Pr1, +11.3 (asymmetry 0.55) at Pr2 and +9.57 (asymmetry 0.83) at Pr3. That isn't given as a value, since the 4f electrons are frozen as a round shell, which leaves out their own gradient.", "By Löwdin's projections in our DFT code, Pt's d orbitals hold 9.00 electrons, and dxy + dx²−y² − (dxz + dyz)/2 − dz² is +0.02, with z along the axis of Vzz. These counts move charge from anions to cations, so they compare only between sites with like neighbours, and to about 0.03 electron. A positive imbalance makes Vzz more positive, but uneven p orbitals, which aren't counted, often outweigh it.", "The gradient at Pt is what is left of large parts that cancel.", "Where the asymmetry is near 1, Vzz's sign and axis say little."]}, "run_times": {"this_property": ["Our DFT code, r²SCAN single point with electric field gradients (20 atoms, 490 k-points): 7.9 min on 4 vCPUs (Intel Xeon).", "Our DFT code, r²SCAN single point with electric field gradients on a coarser k-mesh as a check (20 atoms, 200 k-points): 3.2 min on 4 vCPUs (Intel Xeon).", "Our DFT code, r²SCAN single point (20 atoms, 200 k-points): 45 s on 16 vCPUs (AMD EPYC).", "Together these used 57 vCPU-minutes."]}}